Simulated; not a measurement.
{"formula": "Sc2Te3", "space_group": "Fddd", "property": "point defect", "of": {"defect": "Sb on Te's site", "site": ["Te", "32h", 0.1247, 0.3749, 0.5419]}, "method": {"name": "DD-RSH-CAM supercell at one k-point, with the atoms relaxed from where r²SCAN+rVV10 left them after a search in PBEsol, and corrected for its size, with r²SCAN+rVV10's changes of energy in a larger supercell of 120 atoms", "program": "VASP 6.6.1, with our DFT code for the band gap and the permittivities, and pydefect 0.10.1 for the correction", "known_error": "Four deep acceptors' levels were 0.4 to 1.2 eV deeper than measured; those tests had no larger supercell and no relaxation in the hybrid."}, "notes": ["Those differ slightly, which adds to the error of any difference between the runs, and can by itself fail a check.", "Only the nearest neighbours are listed, so longer bonds may be left out. An element's sites are numbered in the order in which the structure lists them.", "A shallow level's depth isn't the hybrid's own, since the model takes its mass and permittivity from the study in r²SCAN.", "The remaining notes are on the crystal's structure and ground state.", "With spin–orbit coupling a gap in r²SCAN+rVV10 is usually too narrow, so it needn't be nearer the real one than the gap without."], "caution": "Some of these results are doubtful; see the notes after them.", "values": {"host_band_gap_eV": 0.68, "stable_charges": [0, -1], "transition_levels": [{"charges": "0/-1", "above_valence_band_eV": 0.0, "below_conduction_band_eV": 0.68, "kind": "shallow acceptor"}]}, "structure": {"origin_choice": 2, "cell": {"a": 8.255, "b": 11.661, "c": 24.681}, "sites": [["Sc", "16g", 0.125, 0.125, 0.0428], ["Sc", "16g", 0.125, 0.125, 0.3746], ["Te", "16e", 0.378, 0.125, 0.125], ["Te", "32h", 0.1247, 0.3749, 0.5419]], "relaxed_in": "r²SCAN+rVV10", "starting_structure": "a measured one from the Crystallography Open Database"}, "ground_state": {"method": "r²SCAN+rVV10", "program": "our DFT code", "energy_above_hull_meV_per_atom": 0, "magnetic_order": "none"}, "notes_on_the_results": {"notes": ["Charges from +1 to −1 were calculated, in a supercell of 60 atoms whose images lie 11.7 Å apart. There, at one mean-value k-point, away from Γ, VASP relaxed 56 defect structures with PBEsol, and then, with r²SCAN+rVV10, the best at each charge that the defect held. A relaxation stops, often at its first step in the second functional, once it is predicted to gain under 4 meV more in the first or 8 meV in the second, and that gain is counted. One that runs out of steps may have up to 50 meV left. The size correction (after Kumagai and Oba) uses a static permittivity of 22 to 23 by axis, from our DFT code's perturbation theory with r²SCAN. That functional gives this crystal a direct gap of only 0.26 eV, so the permittivity is a rough one, from a coarse k-mesh that avoids the points of high symmetry. Each of two sites of Te had its own search through the charges. The numbers here are for the site Te2, on which the defect costs least in r²SCAN+rVV10, to within 0.05 eV, at a charge of −1.", "VASP then relaxed the perfect cell and three of the defect's structures in DD-RSH-CAM, on the same lattice but without dispersion forces. The perfect cell's atoms moved by up to 0.01 Å, which gained 0.01 eV, and the defect's structures were given the same moves beforehand. The valence-band top is the perfect cell's highest level, moved by r²SCAN's step from its k-point to the true top. The gap of 0.68 eV is DD-RSH-CAM's by our DFT code on r²SCAN's structure, plus the 0.01 eV by which relaxing widened it at the cell's k-point. Spin–orbit coupling is left out, and may narrow that gap by up to a few tenths of an eV. DD-RSH-CAM's share of exact exchange falls from 100% at short range to 9% at long range, which is the inverse of the crystal's electronic permittivity, and is half way between at 0.4 Å.", "With r²SCAN+rVV10, VASP also relaxed the states that are stable or nearly so in a larger supercell, of 120 atoms whose images lie 16.0 Å apart, and corrected them likewise. That changed their energies by −0.01 eV at −1. DD-RSH-CAM wasn't run in that cell, and its energies at those charges are given the same changes.", "As the Fermi level rises through the gap, the defect's charge goes from 0 to −1. (0/−1) is shallow: no deeper state of its hole was found, and a hydrogen-like model with a calculated band mass of 0.28 free-electron masses binds it by under 0.01 eV. No positive state was found to be stable in the gap (though the crossing (+1/−1) lies only 0.12 eV inside the valence band).", "Counting from the valence-band top, the study from r²SCAN+rVV10's energies, in HSE06's gap of 0.6 eV, has (0/−1) shallow, under 0.01 eV from the valence-band top by a hydrogen-like model.", "At a charge of −1, it has 4 Sc at 2.80 to 2.85 Å, where Te had 4 Sc at 2.89 to 2.94 Å.", "At a charge of +1 it can rearrange, but the best such structure that was found misses being stable by 0.25 eV where it comes nearest: it has 4 Sc at 2.86 to 3.02 Å and 1 Te at 2.94 Å, where Te had 4 Sc at 2.89 to 2.94 Å, and lies 0.6 Å off the site.", "The defect's own relaxation in DD-RSH-CAM gained 0.02 eV at +1, 0.00 eV at 0 and 0.01 eV at −1.", "The levels on the other site are only for information, and are from r²SCAN+rVV10's energies in the first supercell, counted from HSE06's valence-band top. On Te1 it costs 0.03 eV more in mid-gap, and has (0/−1) shallow, under 0.01 eV from the valence-band top by a hydrogen-like model.", "Another form of this crystal is 1 meV per atom lower, so this one may be unstable to a distortion that this supercell can't hold.", "The remaining notes are on the crystal's structure and ground state.", "In r²SCAN+rVV10, a gap as narrow as this crystal's is often half the real one, or less."]}, "run_times": {"this_property": ["Our DFT code, r²SCAN DFPT permittivity and Born charges with their ground state (20 atoms, 96 k-points, further k-points of its own for the field's response): 5.2 min on 16 vCPUs (AMD EPYC).", "Our DFT code, RPA@r²SCAN dielectric matrix at one q-point with its ground state (20 atoms, 2 k-points, 2,478 empty bands, 100 eV screening cutoff): 96 s on 16 vCPUs (AMD EPYC).", "Our DFT code, DD-RSH-CAM single point (20 atoms, 32 k-points): 5.8 min on 32 vCPUs (AMD EPYC).", "Our DFT code, DD-RSH-CAM's screened stand-in single point with band energies, 2 runs (20 atoms, 32 k-points): 3.5 min (bands at 4 k-points) and 5.3 min (bands at 1 k-point) on 32 vCPUs (AMD EPYC).", "Our DFT code, r²SCAN single point (20 atoms, 25 k-points): 12 s on 4 vCPUs (AMD EPYC).", "Our DFT code, r²SCAN single point (20 atoms, 96 k-points): 12 s on 16 vCPUs (AMD EPYC).", "Our DFT code, r²SCAN single point with band energies, 2 runs (20 atoms, 48 k-points): 14 s (bands at 18 k-points) and 26 s (bands at 63 k-points) on 16 vCPUs (AMD EPYC).", "Our DFT code, HSE06 single point with band energies, 2 runs (20 atoms, 32 k-points): 2.6 min (bands at 4 k-points) and 3.7 min (bands at 1 k-point) on 32 vCPUs (AMD EPYC).", "Our DFT code, r²SCAN single point with band energies (20 atoms, 32 k-points, bands at 4 k-points): 3 s on one H100 GPU.", "Our DFT code, r²SCAN DFPT permittivity and Born charges with their ground state (20 atoms, 15 k-points): 76 s on one H100 GPU.", "Our DFT code, r²SCAN DFPT Γ-point phonons with their ground state (20 atoms, 15 k-points): 39 min on 16 vCPUs (AMD EPYC).", "pydefect, finite-size charge corrections, 60 runs: 2 to 3 s each on 4 vCPUs, summing to 2.0 min.", "Its runs, timed or not, include those on the perfect crystal, and the semilocal search for the defect's structures."]}}